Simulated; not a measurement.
{"formula": "YPd2Ga", "space_group": "Pnma", "property": "relaxed structure and formation energy", "method": {"name": "r²SCAN", "program": "dft", "known_error": "On alloys and other crystals with few anions or none in our tests, it missed measured formation enthalpies by 0.05 eV per atom and volumes by 1.5% on average. Its competing phases and elements may have used one too. Put on one zero, their energies agreed within 0.13 meV per atom in nine of ten, but about one magnetic run in fifty ended in another state."}, "notes": ["A learned potential took the relaxation's first steps, and DFT finished it. No distortion of lower symmetry was looked for, except any that an order of spins or orbitals brings, so the crystal may be unstable against one.", "The hull is built from a list of measured and predicted phases of these elements, in the same method. Most of those were relaxed by a learned potential and then loosely by DFT, which in a few left the potential's cell as it was.", "In our tests the cohesive energies of 22 transition metals missed by 0.4 eV per atom on average, and a compound carries its elements' errors in proportion.", "The states at the Fermi level are averaged over about 0.1 eV."], "values": {"formation_energy_eV_per_atom": -0.921, "energy_above_hull_meV_per_atom": 0, "cohesive_energy_eV_per_atom": 4.71, "band_gap_eV": 0.0, "states_at_fermi_level_per_eV_per_atom": 0.57, "unenhanced_sommerfeld_coefficient_mJ_per_K2_per_mol_of_atoms": 1.34, "density_g_per_cm3": 8.47, "volume_Å3_per_atom": 18.2, "magnetic_order": "none", "dimensions_of_bonding": 3, "is_polar": false, "nearest_neighbours_Å": {"Pd–Ga": 2.53, "Y–Ga": 2.98}, "neighbours": {"Y": "3 Ga (1 at 2.98, 1 at 3.00 and 1 at 3.05 Å) and 8 Pd (4 at 3.04, 2 at 3.07 and 2 at 3.21 Å)", "Pd": "3 Ga (1 at 2.53, 1 at 2.55 and 1 at 2.63 Å), 4 Pd (1 at 2.81, 1 at 2.95 and 2 at 3.05 Å) and 4 Y (2 at 3.04, 1 at 3.07 and 1 at 3.21 Å)", "Ga": "6 Pd (2 at 2.53, 2 at 2.55 and 2 at 2.63 Å) and 3 Y (1 at 2.98, 1 at 3.00 and 1 at 3.05 Å)"}, "shortest_distances_of_other_pairs_Å": {"Y–Y": 3.87, "Ga–Ga": 3.88}, "lowest_mixture_of_other_formulas": [{"formula": "Y3Pd7Ga4", "space_group": "C2/m", "share_of_atoms": 0.525, "formation_energy_eV_per_atom": -0.887, "structure_is_from": "Alexandria"}, {"formula": "YPdGa", "space_group": "Pnma", "share_of_atoms": 0.263, "formation_energy_eV_per_atom": -0.944, "structure_is_from": "the Materials Project"}, {"formula": "Y4Pd12Ga", "space_group": "Im-3m", "share_of_atoms": 0.212, "formation_energy_eV_per_atom": -0.91, "structure_is_from": "Alexandria"}], "energy_above_that_mixture_meV_per_atom": -14}, "structure": {"cell": {"a": 7.377, "b": 7.095, "c": 5.565}, "sites": [["Y", "4c", 0.0303, 0.25, 0.1434], ["Pd", "8d", 0.181, 0.0522, 0.5908], ["Ga", "4c", 0.3827, 0.25, 0.8582]], "relaxed_in": "r²SCAN", "before_relaxation": {"source": "a calculated one from the Materials Project", "space_group": "Pnma", "cell": {"a": 7.405, "b": 7.069, "c": 5.57}, "sites": [["Y", "4c", 0.0308, 0.25, 0.1437], ["Pd", "8d", 0.1815, 0.0517, 0.5898], ["Ga", "4c", 0.3834, 0.25, 0.8566]]}}, "notes_on_the_results": {"notes": ["The formation energy is relative to hcp Y (ferromagnetic in r²SCAN, unlike the real metal; the moments lower it by about 40 meV per atom), fcc Pd (ferromagnetic in r²SCAN, unlike the real metal; the moments lower it by about 10 meV per atom) and α-Ga.", "Another structure of this formula, one built by analogy with a form of YPd₂Al, in space group P6_3/mmc, lies 6 meV per atom above the crystal.", "The relaxed crystal is itself among the listed phases, one from the Materials Project, and the Materials Project or the COD lists a sample in its space group.", "No lower state came from starting with parallel or opposed spins."]}, "run_times": {"relaxation_and_ground_state": ["r²SCAN single point, 3 runs (16 atoms): from 16 s (120 k-points, light settings) to 19 s (36 k-points, spin-polarised) on 4 vCPUs (AMD EPYC), summing to 53 s.", "r²SCAN single point, 9 runs: from 9 s (16 atoms, 120 k-points, spin-polarised, light settings) to 39 s (32 atoms, 64 k-points, spin-polarised, light settings) on 16 vCPUs (AMD EPYC), summing to 2.9 min.", "r²SCAN relaxation (16 atoms, 128 k-points, 6 steps): 19 s on 16 vCPUs (AMD EPYC).", "r²SCAN single point with band energies (16 atoms, 160 k-points, bands at 170 k-points): 20 s on 16 vCPUs (AMD EPYC).", "Together these used 60 vCPU-minutes."]}}